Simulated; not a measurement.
{"formula": "La12MgIn3", "space_group": "P4/mmm", "property": "surface energy and work function", "of": {"face": "(1 0 0)", "terminations": ["8 La, with La4MgIn3 at 2.55 Å beneath it as cut", "La4MgIn3, with 8 La at 2.55 Å beneath it as cut"]}, "method": {"name": "r²SCAN on a slab", "program": "dft", "known_error": "In our r²SCAN tests on four faces of Fe and Ni, work functions were 0.25 to 1.0 eV too low, and Fe's mean surface energy matched measurement; other magnets' are untested."}, "notes": ["The slab was started in the crystal's magnetic order, and no other was tried at the face.", "The surface stress is rough: in our test on one face of a metal, it went from 0.8 to 1.9 N/m with the mesh and the thickness.", "The slab's two sides differ, so its energy and stress are their means, and any pair of numbers is in the order of the terminations.", "The slab is bare and stoichiometric. A learned potential (PET-OMat) chose its cut and starting positions, from which r²SCAN relaxed it, with its middle held. A reconstruction may have been missed, and no other thickness was tried."], "caution": "Some of these results are doubtful; see the notes after them.", "structure": {"cell": {"a": 5.106, "c": 20.274}, "sites": [["La", "1a", 0, 0, 0], ["La", "1b", 0, 0, 0.5], ["La", "2g", 0, 0, 0.2486], ["La", "4i", 0, 0.5, 0.1271], ["La", "4i", 0, 0.5, 0.3755], ["Mg", "1c", 0.5, 0.5, 0], ["In", "1d", 0.5, 0.5, 0.5], ["In", "2h", 0.5, 0.5, 0.2511]], "relaxed_in": "r²SCAN", "starting_structure": "a calculated one from the Alexandria database", "slab": {"atoms": 48, "thickness_A": 15.3, "surface_cell": {"a": 5.11, "b": 20.27, "gamma": 90.0}}}, "values": {"mean_surface_energy_J_per_m2": 0.8, "work_function_eV": [3.0, 2.71], "mean_tensile_surface_stress_averaged_over_directions_N_per_m": 1.0, "outer_atoms_move_out_from_slab_middle_A": [{"La": {"least": -0.24, "greatest": 0.25}}, {"La": 0.29, "Mg": -0.02, "In": -0.21}]}, "ground_state": {"method": "r²SCAN", "program": "dft", "energy_above_hull_meV_per_atom": 16, "magnetic_order": "ferrimagnetic", "kind_of_order_is_decided_in_this_method": false}, "notes_on_the_results": {"notes": ["Those differ slightly, which adds to the error of any difference between the runs, and can by itself fail a check.", "The cut breaks 15.5 La–La (3.55 to 3.63 Å), 11.6 La–In (3.58 to 3.61 Å) and 3.9 La–Mg (3.61 to 3.63 Å) bonds per nm², for the two new faces together.", "The remaining notes are on the crystal's structure and ground state.", "The magnetic order is undecided, since the lowest states are too close to rank with confidence. DFT often gives a metal weak moments that the real one lacks, so this one's may not be real."]}, "run_times": {"this_property": ["The learned potential PET-OMat, first guess at the structure, which DFT may not use (16 atoms): 11 s on 4 vCPUs (AMD EPYC).", "The learned potential PET-OMat, screening and relaxations of candidate slabs, 4 runs: from 25 s (at most 96 atoms, 1 face) to 2.7 min (at most 96 atoms, 14 faces) on 16 vCPUs, summing to 4.8 min.", "r²SCAN relaxation in a fixed cell, 4 runs (spin-polarised, cell with vacuum): from 3.2 min (16 atoms, 64 k-points, 5 steps) to 34 min (48 atoms, 16 k-points, 8 steps) on 16 vCPUs, summing to 69 min.", "r²SCAN single point, 6 runs (spin-polarised): from 89 s (16 atoms, 484 k-points) to 20 min (64 atoms, 24 k-points, cell with vacuum) on 16 vCPUs, summing to 39 min.", "r²SCAN single point (16 atoms, 552 k-points, spin-polarised): 46 min on 16 vCPUs (Intel Xeon).", "Together these used 42 vCPU-hours.", "These runs were for 4 cuts of its faces together."]}}